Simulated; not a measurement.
{"material": "amorphous SiO₂/largely crystalline HfO₂ with an oxide layer of 75% Ta and 25% P", "family": "dipole layers between amorphous silica and largely crystalline hafnia", "design": {"dopant": "Ta", "codopant": "P", "share": 25}, "added_cations_1e14_per_cm2": {"P": 1.81, "Ta": 5.44}, "method": "Learned potentials made this structure. NEP89 quenched the two films, and PET-MAD relaxed them, and then, with every mass set to 25 u, melted the middle of the stack at 5000 K, held it at 3200 K for 4.5 ps, cooled it to 1400 K in 9 ps and then to 100 K, and relaxed it. r²SCAN at 500 eV (PAW, Γ point, dipole correction) then relaxed it for up to 12 steps, towards 0.12 eV/Å. Atoms tagged 0 stayed where the potentials put them, and those tagged 2 moved as one body. The undoped stacks' and crystalline oxides' values were calculated beforehand in the DFT code, with the same PAW files. A threshold shift is the vacuum step of a blank, which is the same stack with a layer of HfO₂, less this stack's. In trials with P alone, no chain of bonds joined the silica to the hafnia in 3 of 16 cells. The shift of such a cell is that of two separate faces with the oxide between them, and not of a bonded gate stack.", "check_against_measurements": "This method missed its check: for six elements, differences between mean shifts were 0.32 V off, where 0.25 was allowed and predicting no change gives 0.44. That supports a large change's direction, and not its size. The other quantities are unchecked.", "limits": "There is no silicon channel, gate metal or fixed charge, and the layer was put at the interface by hand. The potentials have no explicit long-range electrostatics. PET-MAD's energies favour large dipoles more than r²SCAN's do, so it probably exaggerates differences between layers. The slab's free faces can set its gap. The melt's height is fixed by an assumed volume for each oxide, which the added thickness mostly repeats.", "note": "This is one small glass. Its step scatters from glass to glass by 0.6 to 1.2 V, depending on the layer, so only the mean of many is a prediction. A state's shares are as the DFT code divides it among the atoms, and another division would give other shares.", "zero_of_the_shifts": "The blank only adds HfO₂ to HfO₂, which should shift nothing, yet its vacuum step lies 0.26 ± 0.05 V from that of the stack with no layer, for an unknown cause. So the zero of these shifts is unsure by about that much, and those from the blank were mostly more negative than the measured ones. This layer's mean shift is negative from the blank and positive from the stack with no layer, so the calculation doesn't show which way it moves a threshold.", "threshold_shift_of_all_cells_V": {"mean": -0.209, "standard_error": 0.077, "cells": 125, "mean_from_the_stack_with_no_layer": 0.042}, "r2SCAN": {"vacuum_step_hafnia_less_silica_eV": -1.486, "slab_gap_eV": 3.982, "highest_filled_state_shares": {"Si": 0.0, "O": 0.95, "Hf": 0.05, "Ta": 0.0, "P": 0.0}, "lowest_empty_state_shares": {"Si": 0.0, "O": 0.32, "Hf": 0.03, "Ta": 0.65, "P": 0.01}, "threshold_shift_V": 0.006, "largest_force_left_eV_per_angstrom": 0.097, "dopants": {"P": {"effective_coordination_number": 3.98, "oxygen_bond_angstrom": 1.539, "share_of_its_oxygens_on_Si": 0.12, "share_of_its_oxygens_on_Hf": 0.38}, "Ta": {"effective_coordination_number": 4.9, "oxygen_bond_angstrom": 1.944, "share_of_its_oxygens_on_Si": 0.13, "share_of_its_oxygens_on_Hf": 0.52}}, "Si_O_Si_bridges": 45, "oxygens_on_one_Si": 6, "O_O_bonds": 0}, "structure_from_the_learned_potentials": {"cell_angstrom": [10.5, 10.5, 30.0], "elements": "Si O Si O O O O O O Si O O Si O O O Si O O O Si O O O Si O O O O O Si O Si Si Si Si Si Si O O O O O Si Si O O O Si O O Si O Si Si O O Si O Si O O O O Si O O O O O Si O O Hf O O O O O O O O Hf Hf O Hf O O Hf O O O O O O O O O Hf Hf Hf Hf Hf Hf Hf O Hf O O O O O Hf Hf Hf Hf O O O Hf O O O Hf O O O Hf O O O O O Hf Hf O O O O Hf O Hf O O O O Ta O O Ta O O Ta O O O O O O O Ta O O O Ta O O Ta P P O O", "tags": "0010100110000100011111110000010100001110001101101101011001100100011011102112212211121121212121122212121112211112112122112222112222121221121212211111111111111111111111111111", "positions_angstrom": [[4.132, 8.754, 5.994], [2.688, 8.373, 5.292], [10.142, 9.244, 14.144], [7.721, 10.191, 6.355], [9.062, 8.06, 13.802], [3.812, 10.216, 6.602], [1.936, 1.716, 6.112], [3.916, 3.352, 10.076], [3.932, 9.125, 12.355], [5.612, 3.394, 6.706], [0.353, 2.418, 8.202], [10.269, 0.332, 6.708], [8.254, 7.881, 8.53], [7.78, 2.081, 13.048], [8.756, 3.938, 7.964], [3.432, 5.638, 8.412], [9.342, 2.672, 8.796], [1.518, 2.364, 10.483], [7.785, 1.517, 17.376], [6.222, 2.737, 11.031], [4.605, 8.342, 10.984], [6.19, 5.131, 10.216], [5.686, 3.692, 13.56], [1.4, 6.298, 9.963], [0.407, 1.832, 6.664], [3.043, 1.366, 8.382], [9.001, 9.326, 8.512], [4.945, 4.82, 6.283], [0.233, 7.231, 5.614], [1.163, 8.915, 13.776], [9.237, 6.753, 6.052], [3.542, 7.862, 9.882], [8.638, 3.799, 6.338], [2.546, 6.866, 9.037], [3.883, 5.871, 6.857], [1.753, 7.31, 6.14], [1.161, 6.113, 11.55], [6.262, 2.447, 12.647], [3.462, 0.917, 10.982], [9.83, 2.774, 5.837], [2.514, 5.866, 5.962], [5.71, 3.415, 8.31], [9.507, 3.038, 10.352], [0.343, 3.079, 11.317], [7.04, 8.724, 6.136], [5.631, 7.234, 11.492], [6.809, 3.197, 15.984], [8.46, 1.379, 8.318], [5.51, 3.684, 9.901], [9.496, 0.096, 13.562], [4.424, 7.41, 6.882], [9.199, 6.643, 12.994], [5.634, 8.903, 5.332], [6.908, 6.382, 10.961], [9.25, 1.694, 13.595], [9.16, 6.843, 7.675], [8.917, 5.226, 5.624], [2.977, 2.023, 9.903], [7.824, 7.266, 9.948], [3.354, 1.25, 6.813], [6.888, 8.104, 7.658], [10.29, 6.922, 11.835], [7.098, 3.296, 6.041], [4.581, 2.198, 6.302], [8.854, 0.055, 7.468], [9.283, 4.733, 16.493], [5.379, 1.042, 12.806], [1.863, 7.658, 7.759], [5.409, 9.736, 10.625], [2.401, 6.685, 12.401], [4.584, 0.11, 11.762], [8.114, 7.74, 5.389], [9.032, 1.468, 24.654], [6.703, 4.892, 19.091], [1.402, 8.399, 17.31], [6.223, 1.466, 24.704], [9.033, 4.97, 24.651], [10.234, 8.63, 20.741], [1.293, 3.217, 22.892], [3.788, 8.466, 24.655], [7.76, 8.348, 21.066], [2.759, 4.974, 21.04], [1.288, 8.3, 19.488], [10.327, 10.215, 24.28], [5.259, 4.686, 20.502], [4.07, 3.066, 20.574], [3.783, 1.473, 24.65], [3.149, 1.679, 15.368], [7.66, 1.467, 23.181], [4.937, 1.332, 20.424], [3.824, 6.716, 22.695], [5.02, 8.704, 20.528], [9.038, 8.468, 24.654], [7.219, 5.946, 14.952], [1.763, 6.639, 15.17], [3.78, 4.97, 24.655], [6.222, 4.966, 24.705], [3.818, 3.224, 22.695], [4.169, 6.74, 20.587], [5.077, 6.717, 24.28], [6.035, 8.732, 18.692], [2.411, 4.968, 23.179], [9.094, 3.015, 20.541], [9.008, 6.874, 20.55], [1.659, 5.039, 19.298], [6.543, 3.217, 22.891], [10.33, 6.717, 24.276], [0.259, 6.411, 19.655], [4.483, 6.278, 14.56], [2.551, 1.244, 17.598], [2.478, 1.65, 21.042], [9.069, 3.216, 22.697], [2.859, 7.816, 14.011], [1.359, 1.676, 19.287], [7.66, 4.967, 23.18], [3.759, 10.247, 20.541], [9.072, 10.216, 22.696], [0.973, 4.968, 24.702], [8.412, 3.583, 18.723], [8.763, 10.158, 20.475], [0.972, 1.466, 24.708], [6.229, 8.468, 24.706], [6.546, 10.216, 22.888], [5.072, 3.217, 24.278], [8.062, 4.954, 20.937], [5.843, 2.964, 18.316], [6.548, 6.718, 22.894], [5.08, 10.215, 24.279], [1.296, 10.218, 22.892], [3.822, 10.214, 22.697], [7.335, 10.037, 19.151], [9.072, 6.718, 22.694], [2.809, 6.774, 19.118], [2.415, 8.468, 23.18], [2.409, 1.468, 23.181], [0.482, 3.535, 20.087], [4.089, 4.024, 16.194], [1.299, 6.719, 22.886], [6.965, 8.128, 16.9], [10.323, 3.216, 24.281], [10.019, 1.167, 19.852], [7.664, 8.467, 23.182], [0.979, 8.466, 24.703], [2.615, 8.349, 21.093], [9.831, 7.168, 16.514], [10.11, 9.517, 15.81], [2.529, 3.089, 16.558], [0.855, 4.537, 11.753], [5.729, 6.756, 19.268], [7.831, 6.537, 16.667], [9.88, 5.581, 14.027], [0.351, 2.437, 17.486], [0.542, 5.335, 15.548], [3.606, 9.306, 15.332], [7.854, 6.081, 12.248], [1.958, 10.22, 19.502], [9.369, 2.226, 15.126], [10.407, 2.327, 12.669], [7.899, 1.479, 21.119], [4.378, 9.785, 18.165], [3.791, 0.22, 16.493], [8.17, 6.375, 18.667], [1.386, 3.718, 15.096], [2.859, 3.306, 18.842], [5.557, 4.908, 15.112], [9.81, 8.998, 18.303], [6.307, 5.391, 17.121], [9.151, 2.871, 16.893], [6.423, 2.222, 17.106], [10.423, 8.562, 16.988], [1.494, 4.864, 17.272], [5.506, 1.108, 16.556]]}, "structure_after_r2SCAN": {"cell_angstrom": [10.5, 10.5, 30.0], "elements": "Si O Si O O O O O O Si O O Si O O O Si O O O Si O O O Si O O O O O Si O Si Si Si Si Si Si O O O O O Si Si O O O Si O O Si O Si Si O O Si O Si O O O O Si O O O O O Si O O Hf O O O O O O O O Hf Hf O Hf O O Hf O O O O O O O O O Hf Hf Hf Hf Hf Hf Hf O Hf O O O O O Hf Hf Hf Hf O O O Hf O O O Hf O O O Hf O O O O O Hf Hf O O O O Hf O Hf O O O O Ta O O Ta O O Ta O O O O O O O Ta O O O Ta O O Ta P P O O", "tags": "0010100110000100011111110000010100001110001101101101011001100100011011102112212211121121212121122212121112211112112122112222112222121221121212211111111111111111111111111111", "positions_angstrom": [[4.132, 8.754, 5.994], [2.688, 8.373, 5.292], [9.984, 9.013, 13.998], [7.721, 10.191, 6.355], [8.918, 7.825, 13.651], [3.812, 10.216, 6.602], [1.936, 1.716, 6.112], [3.832, 3.334, 10.06], [3.862, 9.047, 12.336], [5.612, 3.394, 6.706], [0.353, 2.418, 8.202], [10.269, 0.332, 6.708], [8.254, 7.881, 8.53], [7.728, 1.937, 12.87], [8.756, 3.938, 7.964], [3.432, 5.638, 8.412], [9.342, 2.672, 8.796], [1.465, 2.201, 10.472], [7.529, 1.128, 17.252], [6.14, 2.65, 10.953], [4.568, 8.28, 11.0], [6.077, 5.099, 10.166], [5.551, 3.495, 13.457], [1.371, 6.211, 9.882], [0.407, 1.832, 6.664], [3.043, 1.366, 8.382], [9.001, 9.326, 8.512], [4.945, 4.82, 6.283], [0.233, 7.231, 5.614], [1.011, 8.657, 13.7], [9.237, 6.753, 6.052], [3.501, 7.85, 9.891], [8.638, 3.799, 6.338], [2.546, 6.866, 9.037], [3.883, 5.871, 6.857], [1.753, 7.31, 6.14], [1.135, 5.948, 11.452], [6.198, 2.3, 12.546], [3.463, 0.867, 10.957], [9.83, 2.774, 5.837], [2.514, 5.866, 5.962], [5.71, 3.415, 8.31], [9.482, 3.005, 10.355], [0.317, 2.941, 11.308], [7.04, 8.724, 6.136], [5.592, 7.171, 11.493], [6.558, 2.794, 15.863], [8.46, 1.379, 8.318], [5.427, 3.646, 9.877], [9.39, -0.134, 13.363], [4.424, 7.41, 6.882], [9.102, 6.407, 12.869], [5.634, 8.903, 5.332], [6.833, 6.322, 10.889], [9.153, 1.464, 13.448], [9.16, 6.843, 7.675], [8.917, 5.226, 5.624], [2.945, 1.971, 9.902], [7.774, 7.24, 9.926], [3.354, 1.25, 6.813], [6.888, 8.104, 7.658], [10.243, 6.701, 11.769], [7.098, 3.296, 6.041], [4.581, 2.198, 6.302], [8.854, 0.055, 7.468], [8.995, 4.405, 16.349], [5.348, 0.908, 12.783], [1.863, 7.658, 7.759], [5.379, 9.655, 10.614], [2.388, 6.526, 12.272], [4.532, 0.006, 11.743], [8.114, 7.74, 5.389], [8.562, 1.007, 24.472], [6.298, 4.475, 18.943], [1.058, 8.007, 17.158], [5.753, 1.005, 24.522], [8.563, 4.509, 24.47], [9.793, 8.182, 20.564], [0.823, 2.756, 22.71], [3.318, 8.006, 24.473], [7.304, 7.905, 20.852], [2.322, 4.525, 20.873], [0.87, 7.861, 19.323], [9.857, 9.754, 24.099], [4.833, 4.24, 20.337], [3.641, 2.633, 20.426], [3.313, 1.012, 24.468], [2.901, 1.3, 15.262], [7.19, 1.007, 22.999], [4.514, 0.906, 20.296], [3.354, 6.255, 22.513], [4.584, 8.236, 20.405], [8.568, 8.008, 24.473], [6.934, 5.652, 14.829], [1.474, 6.292, 15.002], [3.31, 4.51, 24.474], [5.752, 4.505, 24.523], [3.348, 2.763, 22.513], [3.737, 6.282, 20.419], [4.607, 6.256, 24.099], [5.655, 8.292, 18.613], [1.941, 4.507, 22.997], [8.679, 2.573, 20.37], [8.592, 6.441, 20.401], [1.224, 4.602, 19.148], [6.073, 2.756, 22.71], [9.86, 6.256, 24.094], [-0.174, 5.975, 19.473], [4.202, 5.968, 14.526], [2.208, 0.843, 17.462], [2.048, 1.201, 20.858], [8.599, 2.755, 22.516], [2.66, 7.5, 13.986], [0.944, 1.237, 19.109], [7.19, 4.507, 22.999], [3.343, 9.811, 20.344], [8.602, 9.755, 22.515], [0.503, 4.507, 24.52], [8.065, 3.23, 18.557], [8.35, 9.737, 20.287], [0.502, 1.005, 24.526], [5.759, 8.008, 24.524], [6.076, 9.755, 22.707], [4.602, 2.757, 24.097], [7.613, 4.502, 20.77], [5.533, 2.542, 18.168], [6.078, 6.258, 22.712], [4.61, 9.755, 24.097], [0.826, 9.757, 22.711], [3.352, 9.753, 22.516], [6.941, 9.642, 18.961], [8.602, 6.258, 22.513], [2.384, 6.327, 18.963], [1.945, 8.008, 22.999], [1.939, 1.007, 23.0], [0.074, 3.089, 19.955], [3.794, 3.651, 16.083], [0.829, 6.258, 22.705], [6.568, 7.748, 16.795], [9.853, 2.755, 24.099], [9.597, 0.744, 19.663], [7.194, 8.007, 23.0], [0.509, 8.005, 24.522], [2.168, 7.905, 20.918], [9.47, 6.877, 16.328], [9.868, 9.25, 15.664], [2.246, 2.716, 16.437], [0.892, 4.377, 11.727], [5.286, 6.296, 19.086], [7.518, 6.215, 16.548], [9.633, 5.269, 13.89], [0.035, 2.118, 17.35], [0.275, 4.965, 15.405], [3.423, 8.921, 15.295], [7.767, 5.879, 12.122], [1.527, 9.781, 19.332], [9.172, 1.905, 15.004], [10.356, 2.148, 12.626], [7.476, 1.035, 20.935], [4.025, 9.423, 18.121], [3.521, -0.139, 16.411], [7.769, 5.995, 18.537], [1.139, 3.363, 14.948], [2.47, 2.901, 18.671], [5.297, 4.603, 15.033], [9.456, 8.682, 18.117], [6.001, 4.994, 16.955], [8.831, 2.544, 16.749], [6.162, 1.81, 16.975], [10.095, 8.244, 16.817], [1.188, 4.52, 17.118], [5.259, 0.682, 16.442]]}, "run_times": ["melt and quench of 2 cells with the learned potential PET-MAD, 64 runs (172 atoms): 3,131 to 8,071 s each on 4 vCPUs (AMD EPYC).", "r²SCAN relaxation, 128 runs (172 atoms): 114 to 1,486 s each on 16 vCPUs (AMD EPYC, Intel Xeon).", "HSE06 single point, 4 runs (172 atoms): 612 to 1,026 s each on 16 vCPUs (AMD EPYC, Intel Xeon)."]}